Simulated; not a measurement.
{"formula": "Y2O2(O2)", "space_group": "C2/m", "property": "dielectric response", "method": {"name": "r²SCAN perturbation theory, at 0 K", "program": "dft", "known_error": "In our tests against measurements, in r²SCAN, electronic permittivities of main-group and closed-shell compounds were typically 4% too high (65 crystals), and static ones under 20 were 4% off (85, mostly measured at room temperature)."}, "notes": ["The indices and the reflectance, at normal incidence, hold well below the gap and above the vibrations, and the polarisability is by Clausius and Mossotti's relation. A single permittivity is a mean over directions, and the single index and the reflectance follow from the mean electronic permittivity. The principal indices are listed lowest first, and the birefringence is their spread.", "Tensors have x along a and y in the plane of a and b, and a Born tensor is that of the atom at its site's listed position, with a row for each direction of the field. An element's sites are numbered in the structure's order.", "The listed frequencies are harmonic, at Γ and transverse, with each degenerate set given once. Stability away from Γ wasn't calculated.", "The remaining notes are on the crystal's structure and ground state.", "The gap in r²SCAN is typically 20 to 30% too narrow, by our tests."], "values": {"static_permittivity": 11.6, "electronic_permittivity": 3.88, "ionic_permittivity": 7.73, "refractive_index": 1.97, "principal_refractive_indices": [1.92, 1.927, 2.059], "birefringence": 0.14, "reflectance_below_the_gap": 0.107, "electronic_polarisability_Å3_per_formula_unit": 9.03, "static_permittivity_tensor": [[12.3, 0, 0.1], [0, 10.9, 0], [0.1, 0, 11.6]], "electronic_permittivity_tensor": [[4.12, 0, -0.22], [0, 3.69, 0], [-0.22, 0, 3.84]], "born_charges_e": [{"site": "Y", "mean": 3.7, "tensor": [[3.73, 0, 0.04], [0, 3.71, 0], [0.12, 0, 3.67]]}, {"site": "O1", "mean": -2.39, "tensor": [[-2.57, 0, 0.12], [0, -2.38, 0], [0.08, 0, -2.22]]}, {"site": "O2", "mean": -1.31, "tensor": [[-1.16, 0, -0.16], [0, -1.33, 0], [-0.19, 0, -1.45]]}], "infrared_active_frequencies_cm-1": [241, 278, 302, 402, 421, 456], "permittivity_that_each_adds": [1.74, 1.49, 2.45, 0.91, 0.98, 0.16], "other_optical_frequencies_cm-1": [138, 139, 268, 340, 368, 441, 457, 463, 898], "highest_polar_longitudinal_frequency_cm-1": 595}, "structure": {"cell": {"a": 6.699, "b": 3.751, "c": 6.188, "beta": 96.78}, "sites": [["Y", "4i", 0.1875, 0, 0.2294], ["O", "4i", 0.1476, 0, 0.8546], ["O", "4i", 0.4104, 0, 0.5589]], "relaxed_in": "r²SCAN", "starting_structure": "a calculated one from the Open Quantum Materials Database"}, "ground_state": {"method": "r²SCAN", "program": "dft", "energy_above_hull_meV_per_atom": 1, "magnetic_order": "none"}, "notes_on_the_results": {"notes": ["Of the 7.73 that the ions add to the mean permittivity, 2.45 comes from the vibration at 302 cm⁻¹ (kinetic energy 74% O and 26% Y), 1.74 from that at 241 cm⁻¹ (82% O and 18% Y) and 1.49 from that at 278 cm⁻¹ (82% O and 18% Y). The polar vibrations' mean frequency, weighted by what each adds and taken over inverse squares, is 297 cm⁻¹.", "The lowest optical vibration's kinetic energy is 95% Y, and the highest one's 100% O.", "The structure's symmetry forbids piezoelectricity."]}, "run_times": {"this_property": ["r²SCAN DFPT Γ-point phonons, permittivity and Born charges with their ground state (6 atoms, 120 k-points, 288-point k-mesh for the field's response in a reduced basis): 82 s on 16 vCPUs (Intel Xeon)."]}}